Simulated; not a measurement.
{"formula": "Hf3IrGa3", "space_group": "Cmcm", "property": "plasma frequency and Fermi velocity", "method": {"name": "r²SCAN", "program": "The DFT code and BoltzTraP2 26.3.1", "known_error": "In our tests on 28 metals, its plasma frequencies missed the measured ones by 13% in the median and were mostly too high, most of all in the magnets Fe and FeSn, at 1.7 and 2.6 times the measured."}, "notes": ["BoltzTraP2 interpolated the bands from 380 irreducible k-points. The sums over the Fermi surface are at 300 K, without spin–orbit coupling. The plasma frequency is Drude's, unscreened. All electrons are taken to have one mean free path λ, which isn't calculated. Correlations that make electrons heavier are left out."], "structure": {"cell": {"a": 3.761, "b": 10.012, "c": 13.063}, "sites": [["Hf", "4c", 0, 0.0096, 0.25], ["Hf", "8f", 0, 0.3099, 0.0975], ["Ir", "4a", 0, 0, 0], ["Ga", "4c", 0, 0.7411, 0.25], ["Ga", "8f", 0, 0.4086, 0.6034]], "relaxed_in": "r²SCAN", "starting_structure": "a calculated one from the Alexandria database"}, "values": {"plasma_frequency_eV": 3.45, "rms_fermi_velocity_1e5_m_per_s": 4.02, "resistivity_times_mean_free_path_1e-16_ohm_m2": 18.2, "lowest_plasma_frequency_eV": 2.72, "highest_plasma_frequency_eV": 4.27, "resistivity_times_mean_free_path_along_best_axis_1e-16_ohm_m2": 12.3, "resistivity_times_mean_free_path_along_worst_axis_1e-16_ohm_m2": 30.2}, "ground_state": {"method": "r²SCAN", "program": "dft", "energy_above_hull_meV_per_atom": 89, "magnetic_order": "none"}, "notes_on_the_results": {"notes": ["The plasma frequency is 4.27 eV along a, 3.19 along b and 2.72 along c, with a root mean square of 3.45. On their own k-mesh, these sums have 0.50 states per eV and atom at the Fermi level.", "The resistivity times λ is 12.3 × 10⁻¹⁶ Ω m² along a, 20.0 along b and 30.2 along c, with a harmonic mean of 18.2."]}, "run_times": {"this_property": ["r²SCAN single point with band energies, 5 runs (14 atoms, 192 k-points): from 19 s (bands at 60 k-points) to 77 s (bands at 320 k-points) on 16 vCPUs (Intel Xeon), summing to 4.1 min.", "BoltzTraP2, band interpolation and Boltzmann transport, 3 runs (14 atoms, 10 bands): from 3 s (60 irreducible k-points) to 6 s (380 irreducible k-points) on 4 vCPUs (AMD EPYC), summing to 12 s.", "Together these used 67 vCPU-minutes."]}}